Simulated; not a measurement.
{"formula": "CsPrP4O12", "space_group": "P2_1", "property": "refractive index and optical absorption", "method": {"name": "r²SCAN by independent particles, moved to HSE06's gap, without excitons, local fields, phonons or spin–orbit coupling", "program": "our DFT code"}, "notes": ["The 4f electrons of Pr are held in the core, so every transition from or to them is missing, and the real crystal can absorb light below these onsets.", "The onsets share the error of HSE06's gap. In our tests on 19 crystals other than halides to which it gave over 6 eV, HSE06 missed the measured gap, mostly an edge of absorption, by 0.65 eV on average, and was usually too narrow.", "The remaining notes are on the crystal's structure and ground state.", "A real form can lie above another if it is made at high pressure or temperature. DFT can also misrank two forms, as r²SCAN puts rutile above anatase, and hcp Co above bcc.", "Pr is calculated as trivalent, with its 4f electrons held in the core, so their moment and levels are left out. Its PAW file is pslibrary's, regenerated with an added f projector that was set by agreement with VASP.", "Pr's filled 4f level can really lie above the anions' bands, and narrow the gap greatly.", "The gap in r²SCAN is usually too narrow, unless a real 4f level lies inside it."], "structure": {"cell": {"a": 7.201, "b": 9.274, "c": 8.862, "beta": 99.48}, "sites": [["Cs", "2a", 0.1706, 0.0057, 0.1759], ["Pr", "2a", 0.2986, 0.8412, 0.6974], ["P", "2a", 0.1459, 0.4676, 0.5436], ["P", "2a", 0.1939, 0.4141, 0.2277], ["P", "2a", 0.4163, 0.6147, 0.0708], ["P", "2a", 0.4398, 0.2331, 0.6265], ["O", "2a", 0.0069, 0.87, 0.8159], ["O", "2a", 0.0391, 0.8936, 0.4906], ["O", "2a", 0.1584, 0.6037, 0.6323], ["O", "2a", 0.2259, 0.4984, 0.3882], ["O", "2a", 0.2269, 0.5414, 0.113], ["O", "2a", 0.2912, 0.3583, 0.6395], ["O", "2a", 0.3451, 0.3038, 0.2331], ["O", "2a", 0.3468, 0.0909, 0.5941], ["O", "2a", 0.358, 0.6864, 0.9221], ["O", "2a", 0.4227, 0.7865, 0.4682], ["O", "2a", 0.4253, 0.0094, 0.9096], ["O", "2a", 0.4549, 0.7389, 0.1979]], "relaxed_in": "r²SCAN", "starting_structure": "a measured one from the Crystallography Open Database"}, "values": {"refractive_index_at_long_wavelengths": 1.56, "electronic_permittivity": 2.44, "refractive_index_at_589_nm": 1.57, "birefringence_at_long_wavelengths": 0.009, "birefringence_at_589_nm": 0.009, "abbe_number": 75, "onset_of_direct_absorption_at_1_per_μm_eV": 7.76, "onset_above_band_gap_eV": 0.6, "onset_of_direct_absorption_at_10_per_μm_eV": 7.9, "direct_absorption_at_589_nm_per_μm": 0, "efficiency_of_an_ideal_solar_cell_0.5_μm_thick_by_direct_absorption_percent": 0.0}, "ground_state": {"method": "r²SCAN", "program": "our DFT code", "energy_above_hull_meV_per_atom": 6, "magnetic_order_without_4f_moments": "none"}, "notes_on_the_results": {"notes": ["Every transition is moved up by 1.09 eV, which makes the least direct gap 7.18 eV, as in HSE06. The band gap in HSE06 is 7.15 eV, and without phonons nothing is absorbed between the two.", "The transition across r²SCAN's least direct gap, at Γ, is weak: its Kane energy 2|p|²/m is 0.04 eV, as a mean over polarisations. The first transition at that point whose mean Kane energy is 1 eV or more lies 1.22 eV higher.", "Direct absorption that is under 1 per μm, but can still matter in a thick piece, begins at the least direct gap of 7.18 eV.", "The polarisations' onsets lie close together: their spread, from where one reaches 1 per μm to where all do, is 0.07 eV.", "Up to 14 eV, the mean ε₂, smoothed, has a peak of 2.6 at 12.3 eV.", "The remaining notes are on the crystal's structure and ground state.", "The crystal lies 6 meV per atom above another structure of this formula, a measured one (COD 2213298) in space group P2_1/c."], "on_the_method": {"known_error": "We have no test with 4f electrons held in the core, and in our tests on 54 other crystals with direct gaps over 1.2 eV, it missed the refractive index measured below the gap by 3% on average."}}, "run_times": {"this_property": ["Our DFT code, HSE06 single point with band energies (36 atoms, 12 k-points, bands at 6 k-points): 7.0 min on 16 vCPUs (AMD EPYC).", "Our DFT code, r²SCAN single point with independent-particle optics, 2 runs (36 atoms, 36 k-points): 44 s (1 k-point for the optics, 90 empty bands) and 7.5 min (138 empty bands) on 16 vCPUs (AMD EPYC).", "Together these used 4.1 vCPU-hours."]}}